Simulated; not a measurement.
{"film": "amorphous In–Ga–Zn oxide (In:Ga:Zn = 3:1:2)", "defect": "an oxygen vacancy", "method": "Plane-wave PAW DFT in VASP 6.6.1, with the potentials In_d, Ga_d_GW, Zn, O and H, at 450 eV, in a periodic amorphous cell of about 72 metal atoms, made self-consistent at the one k-point (¼, ¼, ¼). Each run begins with a rough one in PBEsol, which in a charged cell gives a BRMIX warning, as it starts from neutral atoms. Every run is a single point at a structure that r²SCAN relaxed in our DFT code, in a cell that a learned potential had quenched. A defect's structure is a minimum from a search about one site. It needn't be the lowest there, nor its charge the stable one. The cell has one defect for about 100 O, and a uniform background cancels any charge. Its O are matched to the perfect film's by the least movement, which also names any vacant site, and a distance from the defect is from the nearest of that site and its H. The O K edge is the absorption of X-rays by one O's 1s electron, in the dipole approximation, as the mean of three polarisations. The cell is made self-consistent, without spin, with a whole 1s electron or half of one taken from that O and from the cell, in the meta-GGA r²SCAN or LAK. With that density held, the empty levels are found at four special k-points. A line's energy is its level, plus the cost in total energy of the whole hole in the same functional, plus one constant for each method, which puts crystalline ZnO's highest peak at 537.6 eV, the median of seven published spectra, which span 1.1 eV. Lines are Gaussians, 1 eV wide at half height, and there are no vibrations or excitations of a second electron. Everything is for 528 to 548 eV. The edge is where the cross-section first reaches 0.25 Mb, the mean energy is weighted by it, and a peak is a maximum that stands out by 3% of the highest. An initial-state shift is the depth of r²SCAN's 1s level with no hole, less the mean in the perfect cell. For that, the levels of the half of the atoms that lie furthest from the defect are aligned with the perfect cell's. The O is the hydroxyl's, or at a vacancy the one within 4 Å whose level the vacancy changes most, up or down. It's compared with the O at the same site of the perfect film. A film's spectrum would be the mean over all its O. The initial-state shifts aren't corrected for the charged defect's periodic images or background. In, Ga and Zn count as bonded to O within 2.65, 2.35 and 2.5 Å, and to H within 2.45, 2.2 and 2.25, and H to O within 1.3.", "film's_making": "The film is modelled by 7 cubic, periodic and stoichiometric cells of 168 atoms, with no surface and no hydrogen of their own. A learned potential cooled each from a melt, at 10 K/ps from 1,900 to 700 K, at no pressure. 1 more of this film's cells was dropped for beginning to crystallise. r²SCAN relaxed the cells to zero pressure, though a cube keeps a shear stress of about 1 GPa, and aged them: it put a vacancy (neutral, and +2) or a proton at each O, or a hydride beside each metal atom, relaxed, undid that and relaxed again, and kept any form that was over 0.04 eV lower with no O–O or metal–metal bond. A wider search can still find lower ones. A sputtered or ALD film isn't made so, and its structure may differ.", "known_errors": "At three sites in r²SCAN with a whole hole, a 3×3×3 mesh in place of the four k-points changed the cross-section by 1% on average, and moved the edge and peaks by at most 0.1 eV, though a faint peak can come or go. No larger cell was tried, and no second code has repeated a spectrum.", "lab_check": "Six measured peaks of crystalline β-Ga₂O₃, In₂O₃ and Mg(OH)₂ were compared with our nearest ones. On the scale that we had fixed beforehand, from the highest peaks of ZnO and MgO, r²SCAN's with a whole hole were 1.0 eV off on average, or 30% of the peaks' spacing, which misses our bar of 15%. That matched different peaks of MgO, so after seeing the spectra we set the scale here on ZnO alone. On it the miss is 0.5 eV (15%) with a whole hole in either functional, which is no fresh test. Half a hole does as well on the oxides, but gives no separate first peak in the hydroxide. The heights weren't checked, and we found no measured spectrum of a film like these or of a defect.", "series": "O K edges: oxygen vacancies in amorphous In–Ga–Zn oxide (In:Ga:Zn = 3:1:2)", "cell": {"name": "cell 6, site 148", "atoms_with_no_defect": "In36 Ga12 Zn24 O96", "side_Å": 12.86, "film's_density_g/cm³": 6.19}, "charge": "+2", "metals_about_the_vacant_site_in_the_perfect_film": "In3Ga", "atoms_within_4_Å_of_the_defect_or_described_below,_by_their_numbers_in_this_cell,_xyz_in_Å": "the vacant site: 0.00 0.00 0.00; O 95: -0.08 1.54 -0.78; Ga 46: -0.67 0.25 -2.06; In 28: 1.61 1.01 1.31; In 5: -1.66 1.68 0.63; In 25: -1.29 -2.03 0.54; O 151: -2.21 -0.26 1.19; O 75: -1.42 -1.38 -1.57; O 166: -0.24 1.51 2.18; O 142: 0.60 -2.82 0.14; O 132: 0.87 -0.12 -2.91; O 136: 3.02 0.49 -0.18; Zn 55: 2.52 -0.11 -1.99; O 99: 2.31 -0.88 2.08; In 7: -1.28 -0.04 3.32; O 117: -0.96 -2.22 2.74; Zn 68: 0.44 3.11 -1.87; In 30: 3.26 -1.77 0.44; O 97: -3.28 1.68 -0.76; O 161: 2.79 -2.10 -1.56; O 94: -2.01 0.99 -3.12; Ga 37: 1.38 -3.29 -1.52", "O": "atom 95", "is": "the most changed O within 4 Å", "neighbours_(and_how_many_O_each_metal_has)": "Ga at 1.90 Å (4 O), Zn at 1.98 Å (4 O), In at 2.13 Å (5 O)", "from_the_defect_Å": 1.72, "in_the_perfect_film": "Zn at 1.87 Å (4 O), Ga at 1.97 Å (5 O), In at 2.13 Å (6 O), In at 2.34 Å (7 O)", "moved_from_there_Å": 1.07, "initial-state_shift_in_r²SCAN_eV": 1.05, "of_which_the_change_from_the_perfect_film_eV": 0.92, "absorption_in_the_perfect_film": {"cross-section_in_Mb_at_every_0.5_eV_from_528_eV": {"r²SCAN, whole hole": "0.00 0.00 0.00 0.00 0.00 0.01 0.02 0.07 0.17 0.34 0.63 1.00 1.33 1.34 0.99 0.77 0.69 0.58 0.53 0.56 0.53 0.50 0.49 0.43 0.40 0.43 0.48 0.45 0.44 0.46 0.46 0.49 0.53 0.50 0.48 0.50 0.51 0.51 0.51 0.50 0.48", "r²SCAN, half a hole": "0.00 0.00 0.00 0.00 0.01 0.02 0.06 0.11 0.20 0.35 0.57 0.90 1.22 1.28 1.16 1.07 0.91 0.77 0.72 0.69 0.66 0.66 0.58 0.50 0.51 0.56 0.54 0.51 0.52 0.51 0.51 0.55 0.55 0.56 0.58 0.59 0.58 0.59 0.59 0.58 0.52", "LAK, whole hole": "0.00 0.00 0.00 0.00 0.00 0.01 0.04 0.10 0.21 0.39 0.68 1.00 1.27 1.22 0.94 0.78 0.66 0.54 0.50 0.53 0.50 0.47 0.47 0.41 0.38 0.41 0.46 0.44 0.43 0.45 0.44 0.48 0.51 0.49 0.47 0.49 0.50 0.51 0.51 0.50 0.47"}, "peaks_in_eV_(and_Mb)": {"r²SCAN, whole hole": "534.2 (1.40), 544.0 (0.53)", "r²SCAN, half a hole": "534.3 (1.29), 540.6 (0.56), 546.9 (0.59)", "LAK, whole hole": "534.2 (1.30), 544.0 (0.51)"}, "edge_eV": {"r²SCAN, whole hole": 532.28, "r²SCAN, half a hole": 532.18, "LAK, whole hole": 532.15}, "mean_energy_eV": {"r²SCAN, whole hole": 539.05, "r²SCAN, half a hole": 539.17, "LAK, whole hole": 539.01}}, "absorption_with_the_defect": {"cross-section_in_Mb_at_every_0.5_eV_from_528_eV": {"r²SCAN, whole hole": "0.00 0.00 0.00 0.00 0.00 0.00 0.01 0.04 0.17 0.43 0.73 0.98 1.26 1.47 1.48 1.14 0.75 0.57 0.50 0.51 0.54 0.50 0.48 0.50 0.54 0.50 0.41 0.32 0.28 0.27 0.29 0.33 0.36 0.34 0.29 0.30 0.36 0.38 0.36 0.35 0.37", "r²SCAN, half a hole": "0.00 0.00 0.00 0.00 0.00 0.01 0.03 0.11 0.25 0.44 0.62 0.80 1.04 1.36 1.60 1.47 1.17 0.89 0.77 0.77 0.68 0.61 0.62 0.70 0.72 0.63 0.49 0.39 0.35 0.35 0.37 0.40 0.41 0.35 0.33 0.38 0.42 0.39 0.36 0.38 0.44", "LAK, whole hole": "0.00 0.00 0.00 0.00 0.00 0.00 0.01 0.05 0.20 0.49 0.79 1.04 1.26 1.40 1.36 1.07 0.72 0.53 0.46 0.50 0.53 0.48 0.46 0.49 0.53 0.50 0.40 0.32 0.27 0.26 0.27 0.31 0.35 0.34 0.29 0.29 0.36 0.38 0.36 0.34 0.36"}, "peaks_in_eV_(and_Mb)": {"r²SCAN, whole hole": "534.8 (1.51), 537.9 (0.55), 540.0 (0.54), 544.1 (0.36)", "r²SCAN, half a hole": "535.1 (1.61), 539.8 (0.72), 543.8 (0.41), 546.0 (0.42)", "LAK, whole hole": "534.7 (1.41), 537.9 (0.53), 540.1 (0.53), 544.2 (0.35), 546.4 (0.39)"}, "edge_eV": {"r²SCAN, whole hole": 532.18, "r²SCAN, half a hole": 531.99, "LAK, whole hole": 532.1}, "mean_energy_eV": {"r²SCAN, whole hole": 538.14, "r²SCAN, half a hole": 538.32, "LAK, whole hole": 538.11}}, "change_from_the_perfect_film_eV": {"edge": {"r²SCAN, whole hole": -0.1, "r²SCAN, half a hole": -0.19, "LAK, whole hole": -0.05}, "mean energy": {"r²SCAN, whole hole": -0.9, "r²SCAN, half a hole": -0.85, "LAK, whole hole": -0.9}}, "run_times": ["r²SCAN ground state, with core levels and field gradients, in VASP, 2 runs (167 to 168 atoms): 373 to 914 s each on 16 vCPUs (Intel Xeon).", "r²SCAN single point with a core hole, and its absorption at that density, in VASP, 2 runs (167 to 168 atoms): 2,460 to 2,486 s each on 16 vCPUs (AMD EPYC, Intel Xeon).", "r²SCAN single point with half a core hole, and its absorption at that density, in VASP, 2 runs (167 to 168 atoms): 1,428 to 2,391 s each on 16 vCPUs (AMD EPYC, Intel Xeon).", "LAK single point with a core hole, and its absorption at that density, in VASP, 2 runs (167 to 168 atoms): 1,687 to 2,261 s each on 16 vCPUs (AMD EPYC).", "LAK ground state, with core levels and field gradients, in VASP, 2 runs (167 to 168 atoms): 551 to 799 s each on 16 vCPUs (AMD EPYC)."]}